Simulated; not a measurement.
{"series": "Core levels after a step on AlN(10-10), with one NH₂ on each top Al and one H on each top N: a precursor of Si binds at N–H and loses NMe₂ as HNMe₂", "what_changes": "the rest of the precursor", "about": "These values are gathered from the members' own records, and the series may have further members that aren't given here. A pair of members is compared in the methods that have both. The methods disagree on it if two put it in opposite orders, each by more than any stated margin, and it's otherwise too close to tell if one is within that margin. Signs are counted likewise. A percentage is null where the mean size is within the margin. Agreement between methods doesn't show that they're right.", "quantities": [{"quantity": "Si 2p3/2 binding energy from the clean face's vacuum level, in eV", "methods_and_checks": ["Plane-wave PAW DFT in VASP 6.6.1, as the difference of total energies with and without a core hole, corrected on a surface for the hole's periodic images. Each functional takes the same structure, which r²SCAN+rVV10 in our DFT code relaxed, mostly from a learned potential's proposal. Each element's binding energies are tied to one measured line, so the functionals' agreement on their size shows little, and it's their changes between members that test them. The runs have a frozen core, and on our test molecules r²SCAN's 2p shifts of Al, Si, P and S were on average 6 to 7% larger than all-electron PySCF's, by up to 0.6 eV, and some metals' were off by as large a share or more. A small shift whose initial- and final-state parts nearly cancel can be off by a larger one. A member with unlike atoms of an element gives the sort that its note names. Unless the quantity names an element, that atom can be of another element from one member to the next, as the one that binds comes first. Outside metals each face has its own zero, its vacuum level, so a change of binding energy between faces includes that of their potentials, and spectra wouldn't show it as it stands. Members can differ in their site and coverage, and their own records have the known errors."], "members": [{"member": "SiH(NMe₂)₃", "note": "2p3/2 of Si in C4H13N2Si, bonded to H and 2 N, and to N of the surface; its own record has a doubt; its sort is unchecked against measurements", "r²SCAN": 105.05, "HSE06": 105.09, "PBEsol": 104.9}, {"member": "SiMe₃(NMe₂)", "note": "2p3/2 of Si in C3H9Si, bonded to 3 C, and to N of the surface; its sort is unchecked against measurements", "r²SCAN": 104.66, "HSE06": 104.68, "PBEsol": 104.59}], "agreement": {"margin": 0.1, "all methods": {"on_each_member's_sign": {"agree": 2, "disagree": 0}, "on_each_pair's_order": {"agree": 1, "disagree": 0}}, "HSE06 against r²SCAN": {"on_each_member's_sign": {"agree": 2, "disagree": 0}, "on_each_pair's_order": {"agree": 1, "disagree": 0}, "mean_difference": 0.03, "mean_absolute_difference_as_percent_of_the_mean_size": 0.0, "mean_absolute_difference_in_changes_between_members_as_percent_of_their_mean_size": 5.1}, "PBEsol against r²SCAN": {"on_each_member's_sign": {"agree": 2, "disagree": 0}, "on_each_pair's_order": {"agree": 1, "disagree": 0}, "mean_difference": -0.11, "mean_absolute_difference_as_percent_of_the_mean_size": 0.1, "mean_absolute_difference_in_changes_between_members_as_percent_of_their_mean_size": 20.5}}}, {"quantity": "C 1s binding energy from the clean face's vacuum level, in eV", "methods_and_checks": ["Plane-wave PAW DFT in VASP 6.6.1, as the difference of total energies with and without a core hole, corrected on a surface for the hole's periodic images. Each functional takes the same structure, which r²SCAN+rVV10 in our DFT code relaxed, mostly from a learned potential's proposal. Each element's binding energies are tied to one measured line, so the functionals' agreement on their size shows little, and it's their changes between members that test them. The runs have a frozen core, and on our test molecules r²SCAN's 2p shifts of Al, Si, P and S were on average 6 to 7% larger than all-electron PySCF's, by up to 0.6 eV, and some metals' were off by as large a share or more. A small shift whose initial- and final-state parts nearly cancel can be off by a larger one. A member with unlike atoms of an element gives the sort that its note names. Unless the quantity names an element, that atom can be of another element from one member to the next, as the one that binds comes first. Outside metals each face has its own zero, its vacuum level, so a change of binding energy between faces includes that of their potentials, and spectra wouldn't show it as it stands. Members can differ in their site and coverage, and their own records have the known errors."], "members": [{"member": "SiH(NMe₂)₃", "note": "1s of C in C4H13N2Si, bonded to 3 H and N; its own record has a doubt; its sort is unchecked against measurements", "r²SCAN": 290.15, "HSE06": 290.17, "PBEsol": 290.06}, {"member": "SiMe₃(NMe₂)", "note": "1s of C in C3H9Si, bonded to 3 H and Si; its sort is unchecked against measurements", "r²SCAN": 288.34, "HSE06": 288.37, "PBEsol": 288.32}], "agreement": {"margin": 0.1, "all methods": {"on_each_member's_sign": {"agree": 2, "disagree": 0}, "on_each_pair's_order": {"agree": 1, "disagree": 0}}, "HSE06 against r²SCAN": {"on_each_member's_sign": {"agree": 2, "disagree": 0}, "on_each_pair's_order": {"agree": 1, "disagree": 0}, "mean_difference": 0.025, "mean_absolute_difference_as_percent_of_the_mean_size": 0.0, "mean_absolute_difference_in_changes_between_members_as_percent_of_their_mean_size": 0.6}, "PBEsol against r²SCAN": {"on_each_member's_sign": {"agree": 2, "disagree": 0}, "on_each_pair's_order": {"agree": 1, "disagree": 0}, "mean_difference": -0.055, "mean_absolute_difference_as_percent_of_the_mean_size": 0.0, "mean_absolute_difference_in_changes_between_members_as_percent_of_their_mean_size": 3.9}}}, {"quantity": "shift from the substrate's own line, of a surface atom that the species has changed, in eV", "methods_and_checks": ["Plane-wave PAW DFT in VASP 6.6.1, as the difference of total energies with and without a core hole, corrected on a surface for the hole's periodic images. Each functional takes the same structure, which r²SCAN+rVV10 in our DFT code relaxed, mostly from a learned potential's proposal. Each element's binding energies are tied to one measured line, so the functionals' agreement on their size shows little, and it's their changes between members that test them. The runs have a frozen core, and on our test molecules r²SCAN's 2p shifts of Al, Si, P and S were on average 6 to 7% larger than all-electron PySCF's, by up to 0.6 eV, and some metals' were off by as large a share or more. A small shift whose initial- and final-state parts nearly cancel can be off by a larger one. A member with unlike atoms of an element gives the sort that its note names. Unless the quantity names an element, that atom can be of another element from one member to the next, as the one that binds comes first. Outside metals each face has its own zero, its vacuum level, so a change of binding energy between faces includes that of their potentials, and spectra wouldn't show it as it stands. Members can differ in their site and coverage, and their own records have the known errors."], "members": [{"member": "SiH(NMe₂)₃", "note": "1s of surface N bonded to H and Al, and to Si of the species; its own record has a doubt; its sort is unchecked against measurements", "r²SCAN": 0.32, "HSE06": 0.27, "PBEsol": 0.29}, {"member": "SiMe₃(NMe₂)", "note": "1s of surface N bonded to H and Al, and to Si of the species; its sort is unchecked against measurements", "r²SCAN": 0.37, "HSE06": 0.32, "PBEsol": 0.34}], "agreement": {"margin": 0.1, "all methods": {"on_each_member's_sign": {"agree": 2, "disagree": 0}, "on_each_pair's_order": {"agree": 0, "disagree": 0, "too_close_to_tell": 1}}, "HSE06 against r²SCAN": {"on_each_member's_sign": {"agree": 2, "disagree": 0}, "on_each_pair's_order": {"agree": 0, "disagree": 0, "too_close_to_tell": 1}, "mean_difference": -0.05, "mean_absolute_difference_as_percent_of_the_mean_size": 14.5, "mean_absolute_difference_in_changes_between_members_as_percent_of_their_mean_size": null}, "PBEsol against r²SCAN": {"on_each_member's_sign": {"agree": 2, "disagree": 0}, "on_each_pair's_order": {"agree": 0, "disagree": 0, "too_close_to_tell": 1}, "mean_difference": -0.03, "mean_absolute_difference_as_percent_of_the_mean_size": 8.7, "mean_absolute_difference_in_changes_between_members_as_percent_of_their_mean_size": null}}}]}